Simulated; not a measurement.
{"formula": "KLaSe2", "space_group": "P6_3/mmc", "property": "refractive index and optical absorption", "method": {"name": "r²SCAN+rVV10 by independent particles, moved to HSE06's gap, without excitons, local fields, phonons or spin–orbit coupling", "program": "dft", "known_error": "In our tests on 54 crystals with direct gaps over 1.2 eV, it missed the refractive index measured below the gap by 3% on average, while Abbe numbers were about a quarter too high, and absorption near the edge was often only half the measured."}, "notes": ["r²SCAN+rVV10 misplaces the f levels of La, so the transitions from or to them are unreliable.", "The onsets share the error of HSE06's gap. In our tests on 150 semiconductors to which it gave 1 to 4 eV, HSE06 missed the measured gap by 0.3 eV on average, and was up to about 1 eV too narrow in ionic ones.", "The remaining notes are on the crystal's structure and ground state.", "The gap in r²SCAN+rVV10 is typically 20 to 30% too narrow, by our tests."], "values": {"refractive_index_at_long_wavelengths": 2.24, "electronic_permittivity": 5.04, "refractive_index_at_589_nm": 2.39, "refractive_index_at_589_nm_by_polarisation": {"across c": 2.44, "along c": 2.29}, "birefringence_at_long_wavelengths": 0.117, "birefringence_at_589_nm": 0.151, "abbe_number": 11, "onset_of_direct_absorption_at_1_per_μm_eV": 3.33, "onset_above_band_gap_eV": 0.38, "onset_of_direct_absorption_at_10_per_μm_eV": 3.47, "direct_absorption_at_589_nm_per_μm": 0, "efficiency_of_an_ideal_solar_cell_0.5_μm_thick_by_direct_absorption_percent": 1.8}, "structure": {"cell": {"a": 4.401, "c": 15.247}, "sites": [["K", "2c", "1/3", "2/3", 0.25], ["La", "2a", 0, 0, 0], ["Se", "4f", "1/3", "2/3", 0.6072]], "relaxed_in": "r²SCAN+rVV10", "starting_structure": "a guess, made by putting other elements into a structure that a learned potential had relaxed, and scaling its cell"}, "ground_state": {"method": "r²SCAN+rVV10", "program": "dft", "energy_above_hull_meV_per_atom": 10, "magnetic_order": "none"}, "notes_on_the_results": {"notes": ["Every transition is moved up by 0.47 eV, which makes the least direct gap 3.33 eV, as in HSE06. The band gap in HSE06 is 2.96 eV, and without phonons nothing is absorbed between the two.", "The transition across r²SCAN+rVV10's least direct gap, at M, is weak: its Kane energy 2|p|²/m is 0.88 eV, as a mean over polarisations (0.00 across c and 2.6 along c). The first transition at that point whose mean Kane energy is 1 eV or more lies 0.07 eV higher.", "The polarisations' onsets lie close together: their spread, from where one reaches 1 per μm to where all do, is 0.06 eV.", "Up to 10 eV, the mean ε₂, smoothed by 0.1 eV, has peaks of 6.4 at 4.0 eV, 6.6 at 4.7 eV, 5.2 at 5.4 eV and 8.1 at 6.7 eV.", "Sunlight (AM1.5G) offers 2.1 mA/cm² above the band gap of 2.96 eV, of which a film 500 nm thick on a mirror, with no reflection at its front, absorbs 0.7 by direct transitions. With only the radiative loss of a perfect absorber with that gap, a film's efficiency would be 1.8%. With so indirect a gap a real film also absorbs with a phonon's help, as silicon does, and could be far more efficient.", "The remaining notes are on the crystal's structure and ground state.", "The crystal lies 10 meV per atom above another structure of this formula, one built by analogy with a form of KSmSe₂, in space group R-3m."]}, "run_times": {"this_property": ["HSE06 single point with band energies (8 atoms, 50 k-points, bands at 3 k-points): 22 s on 16 vCPUs (Intel Xeon).", "r²SCAN+rVV10 single point with independent-particle optics (8 atoms, 98 k-points, 121 bands, k·p interpolation between the k-points): 55 s on 4 vCPUs (Intel Xeon).", "r²SCAN+rVV10 single point with independent-particle optics (8 atoms, 98 k-points, 1 k-point for the optics, 43 empty bands): 26 s on 4 vCPUs (Intel Xeon).", "Together these used 11 vCPU-minutes."]}}